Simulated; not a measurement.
{"formula": "RbCuH2", "space_group": "Fddd", "property": "band gap under pressure", "method": {"name": "r²SCAN, from cells of slightly less and more volume with the shape and atoms relaxed, at 0 K", "program": "dft", "known_error": "In our tests of r²SCAN on nine mostly stiff crystals without moments, the gap's dE/d ln V was on average 1.0 eV from the measured one and its dE/dP 7 meV per GPa, though a soft crystal's error per GPa can be many times that."}, "notes": ["The remaining notes are on the crystal's structure and ground state.", "The gap in r²SCAN is typically 20 to 30% too narrow, by our tests."], "caution": "Some of these results are doubtful; see the notes after them.", "structure": {"origin_choice": 2, "cell": {"a": 4.662, "b": 11.519, "c": 20.807}, "sites": [["Rb", "16g", 0.125, 0.125, 0.2973], ["Cu", "8a", 0.125, 0.125, 0.125], ["Cu", "8b", 0.125, 0.125, 0.625], ["H", "32h", 0.1234, 0.2963, 0.4162]], "relaxed_in": "r²SCAN", "starting_structure": "a guess, made by putting other elements into another crystal's structure, and relaxing or resizing it with learned potentials"}, "values": {"gap_slope_with_pressure_meV_per_GPa": 38.4, "gap_slope_with_log_volume_eV": -0.82, "least_direct_gap_slope_with_log_volume_eV": -0.84, "hydrostatic_bulk_modulus_GPa": 21.4}, "ground_state": {"method": "r²SCAN", "program": "dft", "energy_above_hull_meV_per_atom": 0, "band_gap_eV": 1.71, "magnetic_order": "none"}, "notes_on_the_results": {"notes": ["With 2% less and more volume (steps of 0.02 in ln V), and the shape and atoms relaxed, the pressure changes by +0.45 and −0.41 GPa, which is a bulk modulus of 21.4 GPa. Each 1% of volume changes a by 0.16%, b by 0.35% and c by 0.50%.", "The r²SCAN gap changes by +16 meV when squeezed and by −17 meV when stretched, so dE/d ln V is −0.82 eV and dE/dP is 38.4 meV per GPa.", "The least direct gap changes by +17 meV when squeezed and by −17 meV when stretched, so its dE/d ln V is −0.84 eV and its dE/dP is 39.2 meV per GPa.", "Its elastic constants didn't settle whether the structure is mechanically stable, and these results are for it with its symmetry kept.", "A slope of under 1 eV in the volume is within the method's error, so even its sign is unsure."]}, "run_times": {"this_property": ["r²SCAN relaxation in a fixed cell, 6 runs (16 atoms, 160 k-points): from 5 s (1 step) to 11 s (2 steps) on 16 vCPUs, summing to 50 s.", "r²SCAN single point with band energies, 3 runs (16 atoms, 48 k-points, bands at 34 k-points): 6 to 7 s each on 4 vCPUs (AMD EPYC), summing to 19 s.", "Together these used 15 vCPU-minutes."]}}